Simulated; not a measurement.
{"formula": "Ni3O4", "space_group": "C2/m", "property": "magnetic moments under pressure", "method": {"name": "r²SCAN+U (U = 2.4 eV on Ni), from cells of slightly less and more volume with the shape and atoms relaxed, at 0 K", "program": "dft", "known_error": "In our tests of r²SCAN on three strongly magnetic metals, the net moment's fall with pressure was within 12% of the measured one in two of them, but three times too small in YFe₂, and in 29 crystals whose d ln m/d ln V was 1 or more, another meta-GGA found no magnetic order in half, and typically differed by a factor of two in the rest."}, "notes": ["The remaining notes are on the crystal's structure and ground state.", "r²SCAN+U can choose the wrong magnetic order, or give one to a crystal that really has none."], "caution": "The crystal's structure or ground state is in some doubt; see the notes after the results.", "values": {"log_moment_slope_with_log_volume": 0.33, "hydrostatic_bulk_modulus_GPa": 162}, "structure": {"cell": {"a": 19.115, "b": 2.834, "c": 5.093, "beta": 93.17}, "sites": [["Ni", "2a", 0, 0, 0], ["Ni", "2d", 0, 0.5, 0.5], ["Ni", "4i", 0.1258, 0, 0.3745], ["Ni", "4i", 0.2429, 0, 0.7501], ["O", "4i", 0.0518, 0, 0.6536], ["O", "4i", 0.2002, 0, 0.1116], ["O", "4i", 0.3092, 0, 0.4337], ["O", "4i", 0.4422, 0, 0.7836]], "relaxed_in": "r²SCAN+U (U = 2.4 eV on Ni)", "starting_structure": "a calculated one from the Materials Project"}, "ground_state": {"method": "r²SCAN+U", "program": "dft", "energy_above_hull_meV_per_atom": 57, "magnetic_order": "ferrimagnetic", "kind_of_order_is_decided_in_this_method": false}, "notes_on_the_results": {"notes": ["With 2% less and more volume (steps of 0.02 in ln V), and the shape and atoms relaxed, in the same magnetic order, the pressure changes by +3.38 and −3.09 GPa, which is a bulk modulus of 162 GPa. Each 1% of volume changes a by 0.40%, b by 0.23% and c by 0.36%, and the angles too.", "The integral of the spin density's size, which is 0.59 μB per atom, changes by −0.65% when squeezed and by +0.68% when stretched, so d ln m/d ln V is 0.33. The net moment doesn't change.", "The remaining notes are on the crystal's structure and ground state.", "Another structure of this formula, one built by analogy with a form of Mn₃O₄, in space group Fd-3m, lies 7 meV per atom below the crystal.", "The magnetic order is undecided, since the lowest states are too close to rank with confidence.", "The crystal comes out as a metal with its U, which suits insulators: a U favours moments, and an order of charges or orbitals that would open a gap can be missed."]}, "run_times": {"this_property": ["r²SCAN+U relaxation in a fixed cell, 9 runs (14 atoms, 640 k-points, spin-polarised): from 38 s (3 steps) to 71 s (6 steps) on 16 vCPUs, summing to 8.0 min."]}}